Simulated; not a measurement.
{"formula": "RbAgMnSe2", "space_group": "Cmme", "property": "relaxed structure and formation energy", "method": {"name": "r²SCAN+rVV10", "program": "dft"}, "notes": ["A learned potential took the relaxation's first steps, and DFT finished it. No distortion of lower symmetry was looked for, except any that an order of spins or orbitals brings, so the crystal may be unstable against one.", "The hull is built from a list of measured and predicted phases of these elements, in the same method. Most of those were relaxed by a learned potential and then loosely by DFT, which in a few left the potential's cell as it was.", "In our tests the cohesive energies of 22 transition metals missed by 0.4 eV per atom on average, and a compound carries its elements' errors in proportion.", "The formation energy is relative to bcc Rb, fcc Ag, antiferromagnetic δ-Mn (lower in r²SCAN+rVV10 than its usual form) and trigonal Se.", "Our list of phases has no other structure of this formula, so none was compared.", "Its gap is called direct or indirect in the zone of the magnetic cell, which is twice as large as the crystal's primitive cell and folds its bands.", "Without a U, the gap in r²SCAN+rVV10 of a compound with moments on an open d shell can be several times too narrow.", "r²SCAN+rVV10 can choose the wrong magnetic order, or give one to a crystal that really has none."], "structure": {"cell": {"a": 5.983, "b": 14.194, "c": 6.275}, "sites": [["Rb", "4g", 0, 0.25, 0.2306], ["Ag", "4c", 0, 0, 0], ["Mn", "4b", 0.25, 0, 0.5], ["Se", "8m", 0, 0.1139, 0.7016]], "relaxed_in": "r²SCAN+rVV10", "before_relaxation": {"source": "a calculated one from the Alexandria database", "space_group": "Cmme", "cell": {"a": 6.303, "b": 14.489, "c": 6.326}, "sites": [["Rb", "4g", 0, 0.25, 0.2346], ["Ag", "4c", 0, 0, 0], ["Mn", "4b", 0.25, 0, 0.5], ["Se", "8m", 0, 0.1119, 0.6991]]}}, "values": {"formation_energy_eV_per_atom": -0.913, "energy_above_hull_meV_per_atom": 10, "cohesive_energy_eV_per_atom": 3.49, "band_gap_eV": 2.12, "gap_is_direct": false, "least_direct_gap_eV": 2.14, "density_g_per_cm3": 5.06, "volume_Å3_per_atom": 26.64, "magnetic_order": "antiferromagnetic", "kind_of_order_is_decided_in_this_method": true, "net_moment_μB_per_formula_unit": 0.0, "dimensions_of_bonding": 3, "is_polar": false, "nearest_neighbours_Å": {"Ag–Se": 2.47, "Mn–Se": 2.54, "Rb–Se": 3.53}, "neighbours": {"Rb": "8 Se (2 at 3.53, 4 at 3.59 and 2 at 3.84 Å) and 2 Ag at 3.83 Å [distorted RbSe₈ cube]", "Ag": "2 Se at 2.47 Å (180° apart) and 2 Ag at 2.99 Å", "Mn": "4 Se at 2.54 Å and 2 Mn at 2.99 Å [MnSe₄ tetrahedron, angles 101 to 120°]", "Se": "1 Ag at 2.47 Å, 2 Mn at 2.54 Å and 4 Rb (1 at 3.53, 2 at 3.59 and 1 at 3.84 Å)"}, "shortest_distances_of_other_pairs_Å": {"Ag–Mn": 3.48}, "lowest_mixture_of_other_formulas": [{"formula": "Rb2Mn3Se4", "space_group": "Ibam", "share_of_atoms": 0.6, "formation_energy_eV_per_atom": -1.199, "structure_is_from": "the Materials Project"}, {"formula": "RbAg3Se2", "space_group": "C2/m", "share_of_atoms": 0.4, "formation_energy_eV_per_atom": -0.509, "structure_is_from": "the Materials Project"}], "energy_above_that_mixture_meV_per_atom": 10}, "notes_on_the_results": {"notes": ["Through its 4 Se, Mn shares edges with 2 Mn. That count leaves out Rb and Ag."], "on_the_method": {"known_error": "On compounds with a large volume per atom in our tests, it missed measured formation enthalpies by 0.06 eV per atom and volumes by 1.7% on average. Its competing phases and elements may have used any of our builds. Put on one zero, their energies agreed within 0.13 meV per atom in nine of ten, but about one magnetic run in fifty ended in another state."}}, "run_times": {"relaxation_and_ground_state": ["The learned potential PET-OMat, first guess at the structure, which DFT may not use (10 atoms): 6 s on 4 vCPUs (AMD EPYC).", "r²SCAN+rVV10 single point, 7 runs (spin-polarised): from 16 s (10 atoms, 36 k-points, light settings) to 33 s (20 atoms, 18 k-points, light settings) on 4 vCPUs (Intel Xeon), summing to 2.7 min.", "r²SCAN+rVV10 single point, 8 runs (spin-polarised): from 11 s (20 atoms, 24 k-points, light settings) to 30 s (20 atoms, 80 k-points) on 16 vCPUs (Intel Xeon), summing to 2.3 min.", "r²SCAN+rVV10 relaxation, 3 runs (spin-polarised): from 13 s (10 atoms, 36 k-points, 6 steps) to 22 s (20 atoms, 16 k-points, 5 steps) on 16 vCPUs (Intel Xeon), summing to 51 s.", "r²SCAN+rVV10 single point with band energies, 3 runs (20 atoms, 80 k-points, spin-polarised): from 29 s (bands at 22 k-points) to 87 s (bands at 49 k-points) on 16 vCPUs (Intel Xeon), summing to 2.4 min.", "Together these used 1.7 vCPU-hours."]}}